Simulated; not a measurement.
{"formula": "Y3CuO6", "space_group": "P-1", "property": "point defect", "of": {"defect": "Cu on Y's site", "site": ["Y", "2i", 0.3908, 0.468, 0.73]}, "method": {"name": "r²SCAN supercell at one k-point, searched from several starting structures in PBEsol, relaxed in VASP, given its energies by single points in our DFT code, corrected for its size, and set against HSE06's band edges", "program": "VASP 6.6.1 for the supercells' structures, with our DFT code for their energies, our DFT code for the band edges and the permittivity, and pydefect 0.10.1 for the correction", "known_error": "This sort of defect wasn't checked systematically, but donors' levels deeper than 0.1 eV were 0.4 eV from measured ones on average, and anion vacancies' 0.6 eV; formation energies were 0.5 eV off for Schottky and Frenkel pairs, nearly all in halides, and a like calculation of neutral oxygen vacancies was 0.8 eV off. All those tests but the oxygen vacancies' had VASP's energies for the supercells, and not our DFT code's. The cells weren't relaxed again in our DFT code, which would usually change the energies only slightly."}, "notes": ["Where Cu has a partly filled d or f shell, its levels are less sure, since r²SCAN misplaces such a shell.", "The remaining notes are on the crystal's structure and ground state.", "In our tests on oxides and fluorides of Cu or Ag that is beyond divalent, the gap in r²SCAN was typically 45 to 65% narrower than HSE06's, which may itself be too wide."], "caution": "Some of these results are doubtful; see the notes after them.", "structure": {"cell": {"a": 3.579, "b": 5.394, "c": 6.826, "alpha": 91.11, "beta": 102.29, "gamma": 91.53}, "sites": [["Y", "1a", 0, 0, 0], ["Y", "2i", 0.3908, 0.468, 0.73], ["Cu", "1b", 0, 0, 0.5], ["O", "2i", 0.1236, 0.8049, 0.302], ["O", "2i", 0.1499, 0.2904, 0.388], ["O", "2i", 0.4798, 0.7428, 0.9788]], "relaxed_in": "r²SCAN", "starting_structure": "a calculated one from the Open Quantum Materials Database"}, "values": {"host_band_gap_eV": 2.26, "stable_charges": [0, -1], "further_charges_may_be_stable": true, "transition_levels": [{"charges": "0/-1", "above_valence_band_eV": 2.07, "below_conduction_band_eV": 0.19}], "formation_energy_with_fermi_level_at_valence_band_top_eV": {"0": 0.7, "-1": 2.77}, "formation_energy_with_fermi_level_in_mid_gap_eV": 0.7, "growth_for_these_energies": {"chemical_potentials_from_elements_at_0_K_eV": {"Cu": -1.82, "Y": -9.65}, "in_equilibrium_with": ["the phases into which the crystal would decompose, in its place", "solid Y₂O₃ from the Materials Project", "solid Y₂O₂(O₂) (structure by analogy)", "solid YCu₂O₄ from the Materials Project"]}, "unpaired_electrons": {"0": 0, "-1": 1}}, "ground_state": {"method": "r²SCAN", "program": "our DFT code", "energy_above_hull_meV_per_atom": 20, "magnetic_order": "none"}, "notes_on_the_results": {"notes": ["Charges from +4 to −2 were calculated, in a supercell of 60 atoms whose images lie 9.9 Å apart. There, at one mean-value k-point, away from Γ, VASP relaxed 28 defect structures with PBEsol, and then, with r²SCAN, the best at each charge that the defect held. A relaxation stops, often at its first step in the second functional, once it is predicted to gain under 4 meV more in the first or 8 meV in the second, and that gain is counted. One that runs out of steps may have up to 50 meV left. The size correction (after Kumagai and Oba) uses a static permittivity of 12 to 21 by axis. Of two sites it is on the one that is lowest at a charge of 0, by 1.21 eV in PBEsol. Its other charges were started only there, and on another site its levels may differ.", "Aligned by the mean electrostatic potential, HSE06's valence-band top lies 0.73 eV below r²SCAN's, and its conduction-band bottom 0.46 eV above r²SCAN's, whose gap is 1.07 eV with the supercell's settings. Unless it is said below, a deep level stays put while those edges move, so its depth changes by that edge's shift.", "The formation energies and levels are from single points in our DFT code with r²SCAN, at the same k-point, on the structures that VASP relaxed: the perfect cell's and the defect's at charges of +4, +3, +2, +1, 0, −1 and −2, and also as the trapped hole distorts it. The elements' energies are our DFT code's too, as the chemical potentials are. The structures, the spins, the orbitals that decide which states count and the relaxation that follows a capture are VASP's. So are r²SCAN's own gap and band edges above, and the energy by which the perfect crystal traps a carrier, which therefore compares only roughly with the energies here.", "The charges' crossing (+2/0) lies 0.51 eV above the valence-band top. At a charge of −1 the electron has a wide orbital made of the band's own states, so that electron's energy is counted from the conduction-band bottom, and moves with it from r²SCAN to HSE06.", "At a charge of 0, it has 4 O at 1.80 to 1.93 Å, where Y had 7 O at 2.20 to 2.47 Å (of which 3 O are now 3.04 to 3.27 Å away), and lies 0.8 Å off the site. At a charge of −1, with one unpaired electron and 51% of the atoms' spin on one Cu, it has 4 O at 1.79 to 1.90 Å, where Y had 7 O at 2.20 to 2.47 Å (of which 3 O are now 3.04 to 3.30 Å away), and lies 0.9 Å off the site. At a charge of +2, with two unpaired electrons and 45% of the atoms' spin on one Cu, it has 6 O at 1.96 to 2.29 Å, where Y had 7 O at 2.20 to 2.47 Å (of which 1 O is now 2.66 Å away), and lies 0.4 Å off the site, and one O atom has moved 1.1 Å towards the defect's site, and two O have formed a bond of 1.49 Å. At a charge of +1 the defect has the localised hole. It is shared by two O, which close from 2.60 to 2.43 Å and hold 36% and 30% of its orbital.", "At a charge of −2 it or the atoms near it can rearrange, but the best such structure that was found misses being stable by 0.30 eV where it comes nearest: it has 4 O at 1.88 to 2.08 Å, where Y had 7 O at 2.20 to 2.47 Å (of which 3 O are now 2.96 to 3.39 Å away), and lies 0.8 Å off the site.", "By these energies the crystal can't form from O₂ at 1000 K and 1 bar (−1.10 eV for O), so, of the growths that its competing phases allow, the one that needs the least of that gas is taken, whether or not it is the best. These energies put the crystal 20 meV per atom above its competing phases of other formulas, which is within the functional's error, so it is taken as level with them, which narrows the chemical potentials' range or fixes them.", "The following capture's numbers are only for information, and aren't settled, since the energy of one of its two charges isn't. At a charge of +1 the defect can capture an electron from the conduction-band bottom, which frees 1.59 eV. The atoms then move, by 2.4 amu^½ Å in mass-weighted distance, and give 0.68 eV to phonons, so the emission peaks at 0.91 eV. Of that relaxation, 0.24 eV is the correction for the cell's size, mostly for the ions' polarisation beyond it. The motion and its forces are only those within the cell. By the forces that set off that motion, the phonons' mean energy is 45 meV, and so the Huang–Rhys factor is 15. That makes the band 0.41 eV wide at half its height in the cold, and 0.49 eV at 300 K. The two states' parabolas cross 0.31 eV up, which is the classical barrier to capture without light. Any error in HSE06's gap passes into these energies.", "These further numbers aren't settled. A state at a charge of +3 isn't counted, since this method can't put a further, loosely held hole on the same footing as the trapped first one. If it is counted, then by r²SCAN's own states, at +4, +3, +2, +1, 0, −1 and −2, without the trapped one, (+3/+2) lies 0.48 eV above the valence-band top.", "A hole traps itself beside it by 0.65 eV, and in the perfect crystal by at least 0.58 eV, both by VASP, so the defect hardly binds it, and the energy and levels at a charge of +1 aren't counted. Whether a charge more positive than 0 is stable isn't known, since that turns on an energy that this method can't give.", "These numbers aren't settled, and are only for information. With the Fermi level at the valence-band top, the formation energy came out at −0.32 eV at a charge of +2, 0.04 eV at +1 and 5.33 eV at −2. A localised carrier's energy is from an orbital of the distorted cell without it, and moves with its band edge from r²SCAN to HSE06. Counted from the valence-band top, the runs put the level (+2/+1) at 0.36 eV and the level (+1/0) at 0.67 eV.", "By this method, the last electron at a charge of −1 is bound hardly more deeply, if at all, than one that traps itself in the perfect crystal, which gains at least 0.42 eV with its self-interaction avoided. So it may belong or pass to the host, and that charge may not be stable. Each charge's spin was chosen at a k-point that splits degenerate levels, and in PBEsol unless another came close there, so a higher one may be the true one. An electron that might trap itself beside it wasn't sought. Only the nearest neighbours are listed, so longer bonds may be left out."]}, "run_times": {"this_property": ["Our DFT code, r²SCAN single point, 10 runs: from 9 s (10 atoms, 84 k-points) to 97 s (60 atoms, 1 k-point, spin-polarised, charged cell) on 4 vCPUs, summing to 9.2 min.", "Our DFT code, HSE06 single point with band energies (10 atoms, 128 k-points, bands at 1 k-point): 2.6 min on 16 vCPUs (AMD EPYC).", "Our DFT code, r²SCAN single point with band energies, 2 runs (10 atoms, 144 k-points): 10 s (bands at 4 k-points) and 33 s (bands at 16 k-points) on 4 vCPUs.", "Our DFT code, r²SCAN DFPT Γ-point phonons, permittivity and Born charges with their ground state (10 atoms, 192 k-points, further k-points of its own for the field's response): 38 s on 16 vCPUs (Intel Xeon).", "pydefect, finite-size charge corrections, 41 runs: 2 to 4 s each on 4 vCPUs, summing to 1.7 min.", "Its runs, timed or not, include those on the perfect crystal, and any on an element, but not those behind its hull of competing phases."]}}